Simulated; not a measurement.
{"formula": "Mg3Au4Zn4", "space_group": "Immm", "property": "relaxed structure and formation energy", "method": {"name": "r²SCAN", "program": "our DFT code", "known_error": "On alloys and other crystals with few anions or none in our tests, it missed measured formation enthalpies by 0.05 eV per atom and volumes by 1.5% on average. Its competing phases and elements may have used any of our builds. Put on one zero, their energies agreed within 0.13 meV per atom in nine of ten, but about one magnetic run in fifty ended in another state."}, "notes": ["The values with spin–orbit coupling rest on a further run, with no atom moved. All the others leave it out. In our tests on six compounds, our DFT code and VASP differed by 0.01 eV per atom on average in the coupling's effect on the formation energy.", "The hull is built from a list of measured and predicted phases of these elements, in the same method. Most of those were relaxed by a learned potential and then loosely by DFT, which in a few left the potential's cell as it was.", "In our tests the cohesive energies of 22 transition metals missed by 0.4 eV per atom on average, and a compound carries its elements' errors in proportion.", "The states at the Fermi level are averaged over about 0.1 eV.", "A label such as Mg1 counts that element's sites, in the structure's order.", "The formation energy is relative to hcp Mg, fcc Au and hcp Zn.", "Our list of phases has no other structure of this formula, so none was compared."], "caution": "Some of these results are doubtful; see the notes after them.", "structure": {"cell": {"a": 3.275, "b": 7.545, "c": 15.707}, "sites": [["Mg", "2a", 0, 0, 0], ["Mg", "4j", 0.5, 0, 0.3955], ["Au", "4h", 0, 0.2083, 0.5], ["Au", "4i", 0, 0, 0.2528], ["Zn", "8l", 0, 0.3097, 0.3409]], "relaxed_in": "r²SCAN", "before_relaxation": {"source": "a calculated one from the Alexandria database", "space_group": "Immm", "cell": {"a": 3.638, "b": 8.28, "c": 13.669}, "sites": [["Mg", "2a", 0, 0, 0], ["Mg", "4j", 0.5, 0, 0.3833], ["Au", "4h", 0, 0.194, 0.5], ["Au", "4i", 0, 0, 0.2244], ["Zn", "8l", 0, 0.2876, 0.3218]]}}, "values": {"formation_energy_eV_per_atom": -0.341, "energy_above_hull_meV_per_atom": 62, "cohesive_energy_eV_per_atom": 2.59, "band_gap_eV": 0.0, "states_at_fermi_level_per_eV_per_atom": 0.32, "unenhanced_sommerfeld_coefficient_mJ_per_K2_per_mol_of_atoms": 0.75, "density_g_per_cm3": 9.6, "volume_Å3_per_atom": 17.64, "magnetic_order": "none", "formation_energy_with_spin_orbit_eV_per_atom": -0.353, "band_gap_with_spin_orbit_eV": 0.0, "states_at_fermi_level_with_spin_orbit_per_eV_per_atom": 0.31, "dimensions_of_bonding": 3, "is_polar": false, "nearest_neighbours_Å": {"Au–Zn": 2.61, "Mg–Au": 2.74}, "neighbours": {"Mg1": "4 Au at 2.74 Å, 2 Mg at 3.28 Å and 8 Zn at 3.31 Å", "Mg2": "6 Au (2 at 2.78 and 4 at 2.80 Å), 4 Zn at 2.98 Å and 3 Mg at 3.28 Å", "Au1": "2 Zn at 2.61 Å, 6 Mg (2 at 2.74 and 4 at 2.80 Å) and 3 Au (1 at 3.14 and 2 at 3.28 Å)", "Au2": "6 Zn (4 at 2.63 and 2 at 2.72 Å) and 2 Mg at 2.78 Å", "Zn": "4 Au (1 at 2.61, 2 at 2.63 and 1 at 2.72 Å), 3 Zn (1 at 2.87 and 2 at 3.28 Å) and 4 Mg (2 at 2.98 and 2 at 3.31 Å)"}, "lowest_mixture_of_other_formulas": [{"formula": "MgAu", "space_group": "Pm-3m", "share_of_atoms": 0.364, "formation_energy_eV_per_atom": -0.61, "structure_is_from": "the Materials Project"}, {"formula": "AuZn3", "space_group": "Pm-3n", "share_of_atoms": 0.364, "formation_energy_eV_per_atom": -0.18, "structure_is_from": "the Materials Project"}, {"formula": "MgAuZn", "space_group": "Cmcm", "share_of_atoms": 0.273, "formation_energy_eV_per_atom": -0.421, "structure_is_from": "Alexandria"}], "energy_above_that_mixture_meV_per_atom": 62}, "notes_on_the_results": {"notes": ["DFT reaches this structure both by itself and after a learned potential has taken the relaxation's first steps. No distortion of lower symmetry was looked for, except any that an order of spins or orbitals brings, so the crystal may be unstable against one.", "The crystal's relaxation moved far from the starting structure.", "No lower state came from starting with parallel spins."]}, "run_times": {"relaxation_and_ground_state": ["The learned potential PET-MAD, first guess at the structure, which DFT may not use (11 atoms): 16 s on 4 vCPUs (AMD EPYC).", "Our DFT code, r²SCAN single point, 5 runs (11 atoms): from 13 s (192 k-points, light settings) to 24 s (192 k-points, spin-polarised, light settings) on 4 vCPUs (Intel Xeon), summing to 1.7 min.", "Our DFT code, r²SCAN single point (11 atoms, 540 k-points): 15 s on 16 vCPUs (Intel Xeon).", "Our DFT code, r²SCAN relaxation, 4 runs (11 atoms): from 12 s (192 k-points, 5 steps) to 26 s (216 k-points, 11 steps) on 16 vCPUs, summing to 71 s.", "Our DFT code, r²SCAN relaxation (11 atoms, 80 k-points, 4 steps): 20 s on 4 vCPUs (Intel Xeon).", "Our DFT code, r²SCAN single point with band energies (11 atoms, 240 k-points, bands at 205 k-points): 31 s on 16 vCPUs (Intel Xeon).", "Our DFT code, r²SCAN single point with density of states (11 atoms, 96 k-points, 768-point k-mesh for the density of states): 26 s on 16 vCPUs (Intel Xeon).", "Our DFT code, r²SCAN+SOC single point with density of states (11 atoms, 96 k-points, 768-point k-mesh for the density of states): 28 s on 16 vCPUs (AMD EPYC).", "Together these used 55 vCPU-minutes."]}}